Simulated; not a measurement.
{"series": "A free film of a compound in the phase α (corundum, R-3c) with (01-12) faces, 7 layers of cations thick, at its crystal's own lattice, bare", "what_changes": "the compound", "about": "These values are gathered from the members' own records, and the series may have further members that aren't given here. A pair of members is compared in the methods that have both. The methods disagree on it if two put it in opposite orders, each by more than any stated margin, and it's otherwise too close to tell if one is within that margin. Signs are counted likewise. A percentage is null where the mean size is within the margin. Agreement between methods doesn't show that they're right.", "quantities": [{"quantity": "the mean surface energy of its two faces, in J/m²", "methods_and_checks": ["Single points, in VASP unless another code is named, on r²SCAN+rVV10 structures that the learned potential PET-MAD searched, at 0 K with static nuclei. One-shot HSE06 is HSE06's energy and levels on r²SCAN+rVV10's orbitals, without self-consistency. r²SCAN+rVV10's bare surface energies, as means over Wulff shapes, against 17 measured on oxides, nearly all by calorimetry on powders: 28% off on average (our mark is 25%), and 7 are too large in size; the changes between them are 79% off (mark 50%), and 37 of 49 go the right way. This missed our marks. The measurements disagree too: monoclinic ZrO2 has 3.45 J/m² by its heat of solution (Radha et al., 2009), and 1.93 by that of adsorbing water (Drazin and Castro, 2015). r²SCAN+rVV10's shifts of the outer atoms, against 18 from diffraction on TiO2, Al2O3, MgO and ZnO: 64% off on average (our mark is 40%), and 12 are too large in size; 16 of 18 have the right sign. This missed our marks. A search with twice the effort, from another seed, found a lower form, by over 0.02 J/m², in 0 of 40 bare films that keep their phase. The largest gain was 0.00 J/m², or 0% of their mean surface energy. The records give the forms so found, but a film with no such start may have missed as much."], "members": [{"member": "Al2O3", "note": "Its cut leaves two unlike faces.", "r²SCAN+rVV10": 2.599, "r²SCAN": 2.354, "PBEsol": 2.224, "LDA": 2.463, "one-shot HSE06": 2.17}, {"member": "Ga2O3", "note": "Its cut leaves two unlike faces.", "r²SCAN+rVV10": 1.984, "r²SCAN": 1.724, "PBEsol": 1.552, "LDA": 1.8, "one-shot HSE06": 1.542}], "agreement": {"margin": 0.02, "all methods": {"on_each_member's_sign": {"agree": 2, "disagree": 0}, "on_each_pair's_order": {"agree": 1, "disagree": 0}}, "r²SCAN against r²SCAN+rVV10": {"on_each_member's_sign": {"agree": 2, "disagree": 0}, "on_each_pair's_order": {"agree": 1, "disagree": 0}, "mean_difference": -0.253, "mean_absolute_difference_as_percent_of_the_mean_size": 11.0, "mean_absolute_difference_in_changes_between_members_as_percent_of_their_mean_size": 2.4}, "PBEsol against r²SCAN+rVV10": {"on_each_member's_sign": {"agree": 2, "disagree": 0}, "on_each_pair's_order": {"agree": 1, "disagree": 0}, "mean_difference": -0.403, "mean_absolute_difference_as_percent_of_the_mean_size": 17.6, "mean_absolute_difference_in_changes_between_members_as_percent_of_their_mean_size": 9.3}, "LDA against r²SCAN+rVV10": {"on_each_member's_sign": {"agree": 2, "disagree": 0}, "on_each_pair's_order": {"agree": 1, "disagree": 0}, "mean_difference": -0.16, "mean_absolute_difference_as_percent_of_the_mean_size": 7.0, "mean_absolute_difference_in_changes_between_members_as_percent_of_their_mean_size": 7.8}, "one-shot HSE06 against r²SCAN+rVV10": {"on_each_member's_sign": {"agree": 2, "disagree": 0}, "on_each_pair's_order": {"agree": 1, "disagree": 0}, "mean_difference": -0.436, "mean_absolute_difference_as_percent_of_the_mean_size": 19.0, "mean_absolute_difference_in_changes_between_members_as_percent_of_their_mean_size": 2.1}}}, {"quantity": "the film's energy over the compound's usual crystal, in meV per cation", "methods_and_checks": ["Single points, in VASP unless another code is named, on r²SCAN+rVV10 structures that the learned potential PET-MAD searched, at 0 K with static nuclei. One-shot HSE06 is HSE06's energy and levels on r²SCAN+rVV10's orbitals, without self-consistency. r²SCAN+rVV10's bare surface energies, as means over Wulff shapes, against 17 measured on oxides, nearly all by calorimetry on powders: 28% off on average (our mark is 25%), and 7 are too large in size; the changes between them are 79% off (mark 50%), and 37 of 49 go the right way. This missed our marks. The measurements disagree too: monoclinic ZrO2 has 3.45 J/m² by its heat of solution (Radha et al., 2009), and 1.93 by that of adsorbing water (Drazin and Castro, 2015). r²SCAN+rVV10's shifts of the outer atoms, against 18 from diffraction on TiO2, Al2O3, MgO and ZnO: 64% off on average (our mark is 40%), and 12 are too large in size; 16 of 18 have the right sign. This missed our marks. A search with twice the effort, from another seed, found a lower form, by over 0.02 J/m², in 0 of 40 bare films that keep their phase. The largest gain was 0.00 J/m², or 0% of their mean surface energy. The records give the forms so found, but a film with no such start may have missed as much."], "members": [{"member": "Al2O3", "note": "Its cut leaves two unlike faces.", "r²SCAN+rVV10": 563.4, "r²SCAN": 510.3, "PBEsol": 482.0, "LDA": 533.8, "one-shot HSE06": 470.3}, {"member": "Ga2O3", "note": "Its cut leaves two unlike faces.", "r²SCAN+rVV10": 468.8, "r²SCAN": 437.1, "PBEsol": 392.5, "LDA": 420.4, "one-shot HSE06": 438.0}], "agreement": {"margin": 3.0, "all methods": {"on_each_member's_sign": {"agree": 2, "disagree": 0}, "on_each_pair's_order": {"agree": 1, "disagree": 0}}, "r²SCAN against r²SCAN+rVV10": {"on_each_member's_sign": {"agree": 2, "disagree": 0}, "on_each_pair's_order": {"agree": 1, "disagree": 0}, "mean_difference": -42.4, "mean_absolute_difference_as_percent_of_the_mean_size": 8.2, "mean_absolute_difference_in_changes_between_members_as_percent_of_their_mean_size": 22.6}, "PBEsol against r²SCAN+rVV10": {"on_each_member's_sign": {"agree": 2, "disagree": 0}, "on_each_pair's_order": {"agree": 1, "disagree": 0}, "mean_difference": -78.8, "mean_absolute_difference_as_percent_of_the_mean_size": 15.3, "mean_absolute_difference_in_changes_between_members_as_percent_of_their_mean_size": 5.4}, "LDA against r²SCAN+rVV10": {"on_each_member's_sign": {"agree": 2, "disagree": 0}, "on_each_pair's_order": {"agree": 1, "disagree": 0}, "mean_difference": -39.0, "mean_absolute_difference_as_percent_of_the_mean_size": 7.6, "mean_absolute_difference_in_changes_between_members_as_percent_of_their_mean_size": 19.9}, "one-shot HSE06 against r²SCAN+rVV10": {"on_each_member's_sign": {"agree": 2, "disagree": 0}, "on_each_pair's_order": {"agree": 1, "disagree": 0}, "mean_difference": -61.9, "mean_absolute_difference_as_percent_of_the_mean_size": 12.0, "mean_absolute_difference_in_changes_between_members_as_percent_of_their_mean_size": 65.9}}}, {"quantity": "the film's gap, in eV", "methods_and_checks": ["Single points, in VASP unless another code is named, on r²SCAN+rVV10 structures that the learned potential PET-MAD searched, at 0 K with static nuclei. One-shot HSE06 is HSE06's energy and levels on r²SCAN+rVV10's orbitals, without self-consistency. The crystals' ionisation energies in HSE06, one-shot or self-consistent, against 9 from photoemission on oxides and GaN: 7% off on average (our mark is 10%), and 3 are too large in size; the changes between them are 71% off (mark 50%), and 24 of 27 go the right way. This missed our marks. A search with twice the effort, from another seed, found a lower form, by over 0.02 J/m², in 0 of 40 bare films that keep their phase. The largest gain was 0.00 J/m², or 0% of their mean surface energy. The records give the forms so found, but a film with no such start may have missed as much. One-shot gaps are wider than self-consistent ones by 10% in TiO2, 32% in CeO2, and within 5% of them in our other compounds that had both."], "members": [{"member": "Al2O3", "note": "Its cut leaves two unlike faces.", "r²SCAN+rVV10": 4.05, "one-shot HSE06": 5.06}, {"member": "Ga2O3", "note": "Its cut leaves two unlike faces.", "r²SCAN+rVV10": 2.29, "one-shot HSE06": 3.48}], "agreement": {"margin": 0.05, "one-shot HSE06 against r²SCAN+rVV10": {"on_each_member's_sign": {"agree": 2, "disagree": 0}, "on_each_pair's_order": {"agree": 1, "disagree": 0}, "mean_difference": 1.1, "mean_absolute_difference_as_percent_of_the_mean_size": 34.7, "mean_absolute_difference_in_changes_between_members_as_percent_of_their_mean_size": 10.2}}}, {"quantity": "the crystal's ionisation energy through the film's faces, as their mean, in eV", "methods_and_checks": ["Single points, in VASP unless another code is named, on r²SCAN+rVV10 structures that the learned potential PET-MAD searched, at 0 K with static nuclei. One-shot HSE06 is HSE06's energy and levels on r²SCAN+rVV10's orbitals, without self-consistency. The crystals' ionisation energies in HSE06, one-shot or self-consistent, against 9 from photoemission on oxides and GaN: 7% off on average (our mark is 10%), and 3 are too large in size; the changes between them are 71% off (mark 50%), and 24 of 27 go the right way. This missed our marks. A search with twice the effort, from another seed, found a lower form, by over 0.02 J/m², in 0 of 40 bare films that keep their phase. The largest gain was 0.00 J/m², or 0% of their mean surface energy. The records give the forms so found, but a film with no such start may have missed as much. One-shot gaps are wider than self-consistent ones by 10% in TiO2, 32% in CeO2, and within 5% of them in our other compounds that had both."], "members": [{"member": "Al2O3", "note": "Its cut leaves two unlike faces.", "r²SCAN+rVV10": 8.25, "one-shot HSE06": 9.06}, {"member": "Ga2O3", "note": "Its cut leaves two unlike faces.", "r²SCAN+rVV10": 7.98, "one-shot HSE06": 8.75}], "agreement": {"margin": 0.05, "one-shot HSE06 against r²SCAN+rVV10": {"on_each_member's_sign": {"agree": 2, "disagree": 0}, "on_each_pair's_order": {"agree": 1, "disagree": 0}, "mean_difference": 0.79, "mean_absolute_difference_as_percent_of_the_mean_size": 9.7, "mean_absolute_difference_in_changes_between_members_as_percent_of_their_mean_size": 14.8}}}, {"quantity": "the mean surface stress, in N/m", "methods_and_checks": ["Single points, in VASP unless another code is named, on r²SCAN+rVV10 structures that the learned potential PET-MAD searched, at 0 K with static nuclei. One-shot HSE06 is HSE06's energy and levels on r²SCAN+rVV10's orbitals, without self-consistency. It hasn't been checked against measurements. A search with twice the effort, from another seed, found a lower form, by over 0.02 J/m², in 0 of 40 bare films that keep their phase. The largest gain was 0.00 J/m², or 0% of their mean surface energy. The records give the forms so found, but a film with no such start may have missed as much."], "members": [{"member": "Al2O3", "note": "Its cut leaves two unlike faces.", "r²SCAN+rVV10": -0.19}, {"member": "Ga2O3", "note": "Its cut leaves two unlike faces.", "r²SCAN+rVV10": 0.04}]}]}